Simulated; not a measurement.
{"formula": "K4Mg3MnF12", "space_group": "Im-3m", "property": "band gap", "method": {"name": "HSE06, without phonons or spin–orbit coupling", "program": "dft"}, "notes": ["Whether the gap is direct is left open, since the calculated cell is nearly 4 copies of a smaller one, whose bands it folds together.", "Excitations within a partly filled d shell can absorb light far below this gap.", "The remaining notes are on the crystal's structure and ground state.", "r²SCAN+U can choose the wrong magnetic order, or give one to a crystal that really has none."], "caution": "The crystal's structure or ground state is in some doubt; see the notes after the results.", "values": {"band_gap_eV": 6.0, "gap_type": null, "least_direct_gap_eV": null, "sizes_of_the_largest_moments_within_atomic_spheres_μB": {"Mn": 4.24}}, "structure": {"cell": {"a": 8.07}, "sites": [["K", "8c", 0.25, 0.25, 0.25], ["Mg", "6b", 0, 0.5, 0.5], ["Mn", "2a", 0, 0, 0], ["F", "12d", 0.25, 0, 0.5], ["F", "12e", 0.2585, 0, 0]], "relaxed_in": "r²SCAN+U (U = 1.7 eV on Mn)", "starting_structure": "a calculated one from the Alexandria database"}, "ground_state": {"method": "r²SCAN+U", "program": "dft", "energy_above_hull_meV_per_atom": 3, "band_gap_eV": 4.92, "magnetic_order": "ferromagnetic", "kind_of_order_is_decided_in_this_method": false}, "notes_on_the_results": {"notes": ["The remaining notes are on the crystal's structure and ground state.", "The magnetic order is undecided, since the lowest states are too close to rank with confidence.", "The gap depends on the order: in r²SCAN+U and on the same k-points, another state, with opposed spins and no net moment, has a gap that is 0.13 eV wider."], "on_the_method": {"known_error": "We have no test on such salts of divalent manganese, and in our tests on ten ionic halides without moments, to which it gave 4 to 6 eV, HSE06 was 1.1 to 2.6 eV narrower than the measured band gap."}}, "run_times": {"this_property": ["HSE06 single point with band energies (20 atoms, 3×3×3 k-mesh, bands at 3 k-points, spin-polarised): 31 s on 16 vCPUs (Intel Xeon)."]}}